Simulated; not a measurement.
{"formula": "ScCrO3", "space_group": "P2_13", "property": "electric field gradients and quadrupole couplings", "method": {"name": "r²SCAN+U (U = 1 eV on Cr)", "program": "dft", "known_error": "In our tests on 74 crystals, none a known magnet or with a U, 83 quadrupole couplings lay typically 10% from the measured ones, but small ones can be far off, and in four salts with nearly degenerate d orbitals Fe's Mössbauer splittings were mostly 1.6 to 3 times too large."}, "notes": ["The gradients are for atoms at rest. Vzz is the tensor's principal value of largest size. A coupling is the size of eQVzz/h, for the isotope's tabulated quadrupole moment Q (Stone, IAEA, INDC(NDS)-0833, 2021).", "The gradients are those of the magnetic state, whose order, uneven filling of the orbitals or slight distortion can give a site a gradient or an asymmetry that the structure's symmetry forbids. Where it makes a site's atoms differ, the largest is given. An NQR line leaves out the hyperfine field of that order, which would split it.", "The remaining notes are on the crystal's structure and ground state.", "In our tests on oxides, the gap in r²SCAN with a U missed measured ones by 0.5 eV on average, and was about as often too wide as too narrow.", "r²SCAN+U can choose the wrong magnetic order, or give one to a crystal that really has none."], "caution": "The crystal's structure or ground state is in some doubt; see the notes after the results.", "values": {"sites": {"Sc": {"Vzz_1e21_V_per_m2": -0.31, "asymmetry": 0.24, "Vzz_axis": "along ⟨111⟩", "isotope": "45Sc", "quadrupole_coupling_size_MHz": 1.67, "highest_NQR_line_MHz": 0.356}, "Cr": {"Vzz_1e21_V_per_m2": -0.8, "asymmetry": 0.1, "isotope": "53Cr", "quadrupole_coupling_size_MHz": 2.9, "highest_NQR_line_MHz": 1.45}, "O": {"Vzz_1e21_V_per_m2": 4.58, "asymmetry": 0.34, "isotope": "17O", "quadrupole_coupling_size_MHz": 2.84, "highest_NQR_line_MHz": 0.833}}}, "structure": {"cell": {"a": 6}, "sites": [["Sc", "4a", 0.368, 0.368, 0.368], ["Cr", "4a", 0.0929, 0.0929, 0.0929], ["O", "12b", 0.0211, 0.277, 0.3625]], "relaxed_in": "r²SCAN+U (U = 1 eV on Cr)", "starting_structure": "a calculated one from the Alexandria database"}, "ground_state": {"method": "r²SCAN+U", "program": "dft", "energy_above_hull_meV_per_atom": 87, "magnetic_order": "antiferromagnetic"}, "notes_on_the_results": {"notes": ["The remaining notes are on the crystal's structure and ground state.", "Another structure of this formula, one from the Materials Project in space group Pnma, lies 63 meV per atom below the crystal."]}, "run_times": {"this_property": ["r²SCAN+U single point with electric field gradients (20 atoms, 200 k-points, spin-polarised): 41 s on 16 vCPUs (AMD EPYC)."]}}